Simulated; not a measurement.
{"formula": "Tl3Sn2TaS6", "space_group": "C2/m", "property": "refractive index and optical absorption", "method": {"name": "r²SCAN+rVV10 by independent particles, moved to HSE06's gap, without excitons, local fields, phonons or spin–orbit coupling", "program": "dft", "known_error": "In our tests on 54 crystals with direct gaps over 1.2 eV, it missed the refractive index measured below the gap by 3% on average, while Abbe numbers were about a quarter too high, and absorption near the edge was often only half the measured."}, "notes": ["If p, d or f levels of Tl form a band edge, spin–orbit coupling mixes them, which can brighten a weak or forbidden transition, though not one that parity forbids, and can shrink the spread between polarisations.", "Coordinates of k are in the reciprocal axes of the conventional cell.", "The remaining notes are on the crystal's structure and ground state.", "Without spin–orbit coupling, a narrow gap in r²SCAN+rVV10 of a compound of Sb, Te, Hg or Tl can be too wide as well as too narrow.", "With spin–orbit coupling a gap in r²SCAN+rVV10 is usually too narrow, so it needn't be nearer the real one than the gap without."], "caution": "Some of these results are doubtful; see the notes after them.", "structure": {"cell": {"a": 6.945, "b": 11.868, "c": 7.482, "beta": 107.31}, "sites": [["Tl", "2a", 0, 0, 0], ["Tl", "4g", 0, 0.328, 0], ["Sn", "4h", 0, 0.1667, 0.5], ["Ta", "2d", 0, 0.5, 0.5], ["S", "4i", 0.2734, 0, 0.7044], ["S", "8j", 0.2123, 0.3513, 0.6927]], "relaxed_in": "r²SCAN+rVV10", "starting_structure": "a calculated one from the Alexandria database"}, "values": {"refractive_index_at_long_wavelengths": 3.84, "electronic_permittivity": 14.8, "refractive_index_at_589_nm": 3.01, "refractive_index_at_589_nm_by_polarisation": {"at 4° from a": 2.56, "along b": 2.77, "nearly perpendicular to the ab plane": 4.1}, "birefringence_at_long_wavelengths": 0.751, "birefringence_at_589_nm": 1.54, "abbe_number": null, "onset_of_direct_absorption_at_1_per_μm_eV": 1.05, "onset_above_band_gap_eV": 0.19, "onset_of_direct_absorption_at_10_per_μm_eV": 1.35, "direct_absorption_at_589_nm_per_μm": 30, "efficiency_of_an_ideal_solar_cell_0.5_μm_thick_by_direct_absorption_percent": 24.8}, "ground_state": {"method": "r²SCAN+rVV10", "program": "dft", "energy_above_hull_meV_per_atom": 9, "magnetic_order": "none"}, "notes_on_the_results": {"notes": ["Every transition is moved up by 0.33 eV, which makes the least direct gap 0.98 eV, as in HSE06. The band gap in HSE06 is 0.87 eV, and without phonons nothing is absorbed between the two.", "The transition across r²SCAN+rVV10's least direct gap, at the zone-boundary point k = (0.5, 0.5, 0), is weak: its Kane energy 2|p|²/m is 0.55 eV, as a mean over polarisations. The first transition at that point whose mean Kane energy is 1 eV or more lies 0.17 eV higher.", "Some polarisation reaches 1 per μm at 0.99 eV, and at 1.42 eV all of them do, a spread of 0.42 eV. The first polarisation lies at 6° from a and the last perpendicular to the ab plane, 83° apart.", "Up to 8 eV, the mean ε₂, smoothed by 0.1 eV, has peaks of 17 at 1.7 eV, 11 at 2.6 eV and 14 at 3.9 eV.", "Light of 589 nm lies above the direct gap, so the index there is the real part of a complex one, which we haven't tested and which can change fast with the wavelength. The mean index rises by 0.0618 from 656 to 486 nm, for an Abbe number of 32.6, which doesn't count, since the crystal absorbs at or near those wavelengths.", "Sunlight (AM1.5G) offers 52.1 mA/cm² above the band gap of 0.87 eV, of which a film 500 nm thick on a mirror, with no reflection at its front, absorbs 46.5 by direct transitions. With only the radiative loss of a perfect absorber with that gap, a film's efficiency would be 24.8%.", "Spin–orbit coupling, which is left out, narrows the least direct gap by 0.12 eV, and may move the onsets by as much.", "The onsets share the error of HSE06's gap. In our tests on 27 semiconductors to which it gave under 1 eV, HSE06 missed the measured gap by 0.2 eV on average."]}, "run_times": {"this_property": ["HSE06 single point with band energies (12 atoms, 63 k-points, bands at 6 k-points): 20 s on 16 vCPUs (AMD EPYC).", "HSE06 single point (12 atoms, 63 k-points): 20 s on 16 vCPUs (Intel Xeon).", "r²SCAN+rVV10 single point with independent-particle optics (12 atoms, 5×5×5 k-mesh, 118 bands, k·p interpolation between the k-points): 42 s on 16 vCPUs (Intel Xeon).", "r²SCAN+rVV10 single point with independent-particle optics (12 atoms, 5×5×5 k-mesh, 1 k-point for the optics, 24 empty bands): 15 s on 16 vCPUs (Intel Xeon).", "Together these used 26 vCPU-minutes."]}}